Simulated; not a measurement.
{"title": "A matched pair for the selective deposition of Mo: MoCl₅, with pyridine as the inhibitor, on TiSi₂(001) and on SiO₂", "precursor": "MoCl₅ [molybdenum pentachloride]", "inhibitor": "pyridine", "co-reactant": "H₂ [hydrogen]", "series": ["Selective deposition: MoCl₅ [molybdenum pentachloride], after pyridine, on two surfaces. The first is each member in turn, and the second is amorphous SiO₂ with 4.1 OH per nm²", "Selective deposition: MoCl₅ [molybdenum pentachloride], after each inhibitor, on two surfaces. The first is bare C54-TiSi₂(001), and the second is amorphous SiO₂ with 4.1 OH per nm²"], "method": "Plane-wave PAW DFT, on periodic slabs. Learned potentials quenched any glass and proposed the poses and paths, and r²SCAN+rVV10 refined the lowest, so it gives the structures, bond lengths and charges. The other functionals' energies are single points on those structures, with hybrids only where the slab has a gap. A lower pose or path may exist, and only a few sorts of first reaction were searched. On a layer those were up to three sorts at what is left of the surface, and one attack on the inhibitor.", "known_errors": "Such calculations failed our test of whether they predict a measured selectivity. A kinetic rule, which we fixed beforehand, turned their energies into a call of growth on one surface, on the other, or with no selectivity. It was right for 22 of 50 published cases (44%), where always saying “no selectivity” is right for 25. Of the 25 selective cases it got 6 and had 3 backwards, and it called 9 of the other 25 selective. Where all the functionals agreed it was right for 19 of 38. On 24 further cases it got 11, as does that same guess. This tests the slabs, the energies and that rule together, and says nothing of any one energy's accuracy. The simpler comparisons of rates that are given here weren't tested themselves, and neither they nor the methods' agreement should be read as a forecast of whether or where a film grows. Each surface is one small, ideal patch, which is taken to stay as it is. A rate is that of the most reactive site that was found, however scarce, so a face with few such sites can seem as reactive as one with many. Steps, grain boundaries, dirt, later reactions, the precursor's decomposition in the gas and the growth of nuclei are left out, so a ratio of first steps' rates isn't a film's selectivity. This method's transition states missed our check against measurements: r²SCAN+rVV10 put 18 of 19, mostly of small molecules on silicon and metals, lower against the gas than experiments do, and was off by 0.38 eV on average (76% of their mean size, or 3.7 decades in a rate at 250 °C), and rev-vdW-DF2 by 0.30 eV (59%). A second check judged r²SCAN+rVV10's mean errors by pass marks that we fixed beforehand. Its measurements are mostly of small molecules, and its desorptions mostly of weakly bound ones, near 200 K. The 55 free-energy barriers to desorption from metals were 22% off, mostly too high, which passes, but is no better than guessing one value for all (rev-vdW-DF2 was 30% off, mostly too low, and misses). Without Au and Ag r²SCAN+rVV10's error is 32%, which would miss. The 31 on bare oxides and graphite were 18% off, which passes (rev-vdW-DF2 was 29% off, and misses). The 20 prefactors of desorption were 1.5 decades off, mostly too high, which only just passes, but is no better than guessing one value for all. The 16 free-energy barriers to a first reaction on metals were 26% off, mostly too low, which misses (rev-vdW-DF2 was 26% off, mostly too low, and misses). The 14 free-energy barriers to a layer's decomposition on metals were 51% off, mostly too high, which misses, and is no better than guessing one value for all (rev-vdW-DF2 was 50% off, and misses). The worst was four times too high, in a perfect layer that left its fragments no free site, and 3 more layers gave no value. The 10 chances that a precursor reacts at a collision were 4.2 decades off, too high in 8, which misses, and is no better than guessing one value for all (rev-vdW-DF2 was 4.0 decades off, too high in 8, and misses). About half of those references are our estimates from the dose that saturates a face, whereas the calculation is for its best site. The 12 chances that H₂ or CH₄ reacts at a collision with a metal were 1.6 decades off, too high in 12, which passes (rev-vdW-DF2 was 1.0 decades off, too high in 10, and passes). The 43 full layers' densities were 27% off, which misses. On metals the outcome was right for 42 of 43 molecules that react on heating, and 18 of 27 that leave whole, which misses. Another 5 of its slowest cases hadn't ended. No rate was checked for a precursor of Mo, Ru or Hf, on a native oxide, or for any precursor on a layer. The TiSi₂(001) slab isn't in its lowest form. The values here count from the slab as it was prepared, unless they say otherwise. We didn't test whether a state has taken a lower form. The SiO₂ slab isn't in its lowest form. The values here count from the slab as it was prepared, unless they say otherwise.", "definitions": "Energies are electronic ones, in eV, with no zero-point term. A binding energy, a top and a reaction energy count from the surface and the molecule apart, and are negative where they lie lower. A reaction's top is its highest saddle, or what stands in for one, and its products may lie higher still. Its barrier is that top above the whole molecule's bound state, as it's given. No barrier was searched between that state and the gas or a path's start, so the desorption barrier is taken as the binding's size. A reaction's values are those of the site where its path was followed, and its product may lie lower at another. A table of the fastest reaction's rates takes each method's own fastest at each temperature. But on a layer each reaction's way in from the gas was followed too, and gives the top where it's the harder step. A layer's loss counts from the intact layer, with any co-reactant apart. It's that of one of the better-held molecules, so a weaker one may go sooner, and the last ones later. A method that has no value for it is given r²SCAN+rVV10's in the fates. Those and the uptakes are a freshly dosed layer's, before any co-reactant. A star marks what is bound to the surface, and ·H a molecule or ligand that has taken up a hydrogen.", "rates": {"about": "Rates are by transition-state theory, from each named method's energies on r²SCAN+rVV10's structures, with a value for each temperature. The spread is the range of the methods' logarithms. rev-vdW-DF2 and optB88-vdW are close kin, so their agreement shows little. Gases are ideal, with their translation, rigid rotation, symmetry number and spin. Calculated vibrations are r²SCAN+rVV10's harmonic ones, of the whole molecule and of the surface's light atoms that it engages. A small imaginary one counts as real, and any under 50 cm⁻¹ is raised to that. Vibrations from the clean face are r²SCAN+rVV10's harmonic ones for the same sort of state without the inhibitor, so they leave out any entropy that crowding takes. Estimated vibrations come from a rule of ours, which turns a gas's rigid motions into soft vibrations and is fitted to calculated ones, so their prefactors are only typical ones. On 919 calculated states, most of them outside that fit, it misses the free energy's thermal part by 12% on average (about 13-fold in a rate at 280 °C), and by far more with bulky ligands, so it's shifted to match a like calculated state where there is one. Every site is taken to cover 0.2 nm², to match the calculated one, to ignore its neighbours and to trap each molecule that strikes it while it's empty. Desorption follows from that by detailed balance. “At once” marks a constant over kT/h, about 10¹³ s⁻¹, where this theory fails and no spread is given. A reaction's rate is how fast an unreacted site is converted for good, if that were its only reaction. A product can fall back until its by-product leaves, or until a further step uses it up, which is assumed to take a second. Only the time that a site spends unreacted is counted, so a rate can exceed that step's. A layer's group that leaves as a molecule counts as lost only once it's in the gas. An H atom that splits off an arriving molecule on a metal is assumed not to return. The rate includes the wait for a molecule, so it can't exceed the collisions, and methods that all reach that limit may still differ on the barrier. Tunnelling, other conformers and a weakly bound molecule's free gliding are left out, so the spread isn't the whole error. These are single steps on an ideal face, and not rates of growth.", "celsius": [250, 400, 550], "pressures_Pa": {"precursor": 10, "inhibitor": 100, "co-reactant": 100}}, "surfaces": {"TiSi₂(001)": {"is": "bare C54-TiSi₂(001)", "note": "This four-layer slab takes a slight (2×1) distortion, which is calculated and not a measured one.", "work_function_eV": {"r²SCAN+rVV10": 3.84}}, "SiO₂": {"is": "amorphous SiO₂ with 4.1 OH per nm²", "note": "This is one patch of 1.5 nm² of one glass, whose sites differ from each other and from other patches'. It has strained small rings, and hollows about 5 Å deep.", "slab's_band_edges_from_the_vacuum_eV": {"r²SCAN+rVV10": {"highest_filled": -8.15, "lowest_empty": -1.93}, "HSE06-D3(BJ)": {"highest_filled": -9.09, "lowest_empty": -1.75}}}}, "precursor_on_the_clean_surfaces": {"TiSi₂(001)": {"cell": "1.57 nm², 96 atoms before the gas, 3×3 k-points and 510 eV", "whole_molecule": {"held_by": "2 bonds between its Mo and the face's Si, 4 bonds between its Cl and the face's Ti and 2 bonds between its Cl and the face's Si", "shortest_distances_Å": {"its Mo to the face's Si": 2.5, "its Cl to the face's Ti": 2.34, "its Cl to the face's Si": 2.71}, "its_most_stretched_bond": "Mo–Cl, by 15%", "bader_charge_of_the_bound_molecule_e": -1.87, "binding_energy_eV": {"r²SCAN+rVV10": -7.48, "rev-vdW-DF2": -7.02, "optB88-vdW": -7.0, "spread": "0.48 eV (6%)"}, "vibrations": "calculated", "desorption": {"log10_prefactor_per_second_at_400_C": 18.8, "log10_rate_constant_per_second": {"r²SCAN+rVV10": [-51.9, -36.1, -26.2], "rev-vdW-DF2": [-47.4, -32.6, -23.3], "optB88-vdW": [-47.2, -32.5, -23.2], "spread": [4.7, 3.6, 3.0]}}}, "fastest_reaction_by_r²SCAN+rVV10_at_400_C": {"equation": "MoCl₅ → MoCl₃* + Cl* + Cl*, in which further bonds part too", "sort": "scission of its Mo–Cl bond", "lengths_at_its_top_Å": {"Mo–Cl, parting": 3.35}, "bader_charge_of_the_gas's_atoms_at_its_end_e": -2.12, "barrier_eV": {"r²SCAN+rVV10": 0.23, "rev-vdW-DF2": 0.21, "optB88-vdW": 0.2, "spread": "0.03 eV (13%)"}, "top_eV": {"r²SCAN+rVV10": -7.25, "rev-vdW-DF2": -6.8, "optB88-vdW": -6.8, "spread": "0.45 eV (6%)"}, "reaction_energy_eV": {"r²SCAN+rVV10": -7.87, "rev-vdW-DF2": -7.39, "optB88-vdW": -7.43, "spread": "0.48 eV (6%)"}, "vibrations": "calculated", "log10_prefactor_per_second_at_400_C": 12.6, "notes_on_the_results": {"doubts": ["Bonds other than its own changed too, and the energies include that."]}}, "log10_rate_of_the_fastest_reaction_per_site_per_second": {"r²SCAN+rVV10": [4.1, 3.9, 3.6], "rev-vdW-DF2": [4.1, 3.8, 3.5], "optB88-vdW": [4.1, 4.0, 3.7], "spread": [0.0, 0.2, 0.2]}}, "SiO₂": {"cell": "1.45 nm², 101 atoms before the gas, 1×1 k-points and 540 eV", "whole_molecule": {"held_by": "1 bond between its Mo and the face's O and 1 hydrogen bond between its Cl and the face's H", "shortest_distances_Å": {"its Mo to the face's O": 2.28, "its Cl to the face's H": 2.11}, "bader_charge_of_the_bound_molecule_e": -0.04, "binding_energy_eV": {"r²SCAN+rVV10": -1.08, "rev-vdW-DF2": -0.9, "optB88-vdW": -1.18, "HSE06-D3(BJ)": -1.15, "spread": "0.28 eV (26%)"}, "vibrations": "calculated", "desorption": {"log10_prefactor_per_second_at_400_C": 17.6, "log10_rate_constant_per_second": {"r²SCAN+rVV10": [8.3, 10.4, 11.7], "rev-vdW-DF2": [10.0, 11.7, 12.8], "optB88-vdW": [7.4, 9.7, 11.1], "HSE06-D3(BJ)": [7.6, 9.9, 11.3], "spread": [2.6, 2.0, 1.7]}}}, "fastest_reaction_by_r²SCAN+rVV10_at_400_C": {"equation": "O–H* + MoCl₅ → O–MoCl₄* + HCl", "doubts": ["Some of these results are doubtful; see the notes after them."], "sort": "exchange of its Cl with the face's O–H", "lengths_at_its_top_Å": {"O–H, parting": 1.83, "H–Cl, forming": 1.31, "Mo–O, forming": 1.96}, "barrier_eV": {"r²SCAN+rVV10": 0.66, "rev-vdW-DF2": 0.6, "optB88-vdW": 0.56, "HSE06-D3(BJ)": 0.64, "spread": "0.10 eV (15%)"}, "top_eV": {"r²SCAN+rVV10": -0.41, "rev-vdW-DF2": -0.31, "optB88-vdW": -0.62, "HSE06-D3(BJ)": -0.51, "spread": "0.31 eV (76%)"}, "reaction_energy_with_the_by_product_in_the_gas_eV": {"r²SCAN+rVV10": -0.2, "rev-vdW-DF2": -0.15, "optB88-vdW": -0.4, "HSE06-D3(BJ)": -0.35, "spread": "0.25 eV (125%)"}, "the_same_with_the_product_settled_to_a_lower_form_which_the_rates_do_not_use_eV": {"r²SCAN+rVV10": -0.67, "rev-vdW-DF2": -0.5, "optB88-vdW": -0.65, "HSE06-D3(BJ)": -0.72, "spread": "0.22 eV (33%)"}, "desorption_barrier_of_the_by_product_eV": {"r²SCAN+rVV10": 0.34, "rev-vdW-DF2": 0.31, "optB88-vdW": 0.4, "HSE06-D3(BJ)": 0.37, "spread": "0.09 eV (26%)"}, "vibrations": "calculated", "log10_prefactor_per_second_at_400_C": 13.3, "notes_on_the_results": {"doubts": ["Another proposed path, which might be lower, came to nothing in DFT."]}}, "log10_rate_of_the_fastest_reaction_per_site_per_second": {"r²SCAN+rVV10": [3.1, 2.3, 1.8], "rev-vdW-DF2": [2.2, 1.6, 1.2], "optB88-vdW": [4.1, 3.7, 3.1], "HSE06-D3(BJ)": [3.8, 3.0, 2.4], "spread": [1.9, 2.1, 1.9]}, "other_reactions": [{"equation": "MoCl₅ → MoCl₄* + Cl*", "no_result": "DFT followed it, but its top, its product or its rate was unsound, so its values are left out. As calculated it wasn't clearly faster than those that are given, though it might be."}]}}, "inhibitor_on_the_clean_surfaces": {"TiSi₂(001)": {"cell": "1.57 nm², 96 atoms before the gas, 3×3 k-points and 510 eV", "whole_molecule": {"held_by": "1 bond between its C and the face's Si, 1 bond between its N and the face's Si, 1 bond between its N and the face's Ti and 1 bond between its C and the face's Ti", "shortest_distances_Å": {"its C to the face's Si": 1.97, "its N to the face's Si": 1.95, "its N to the face's Ti": 2.29}, "its_most_stretched_bond": "C–N, by 12%", "bader_charge_of_the_bound_molecule_e": -1.46, "binding_energy_eV": {"r²SCAN+rVV10": -1.53, "rev-vdW-DF2": -1.46, "optB88-vdW": -1.42, "spread": "0.11 eV (7%)"}, "vibrations": "calculated", "desorption": {"log10_prefactor_per_second_at_400_C": 17.6, "log10_rate_constant_per_second": {"r²SCAN+rVV10": [3.6, 6.8, 8.7], "rev-vdW-DF2": [4.3, 7.3, 9.1], "optB88-vdW": [4.6, 7.6, 9.4], "spread": [1.0, 0.8, 0.7]}}}, "fastest_reaction_by_r²SCAN+rVV10_at_400_C": {"equation": "pyridine → C₅H₄N* + H*, by C–H scission", "doubts": ["Some of these results are doubtful; see the notes after them."], "sort": "scission of one of its C–H bonds", "lengths_at_its_top_Å": {"C–H, parting": 1.37}, "bader_charge_of_the_gas's_atoms_at_its_end_e": -1.54, "barrier_eV": {"r²SCAN+rVV10": 0.56, "rev-vdW-DF2": 0.54, "optB88-vdW": 0.54, "spread": "0.02 eV (4%)"}, "top_eV": {"r²SCAN+rVV10": -0.97, "rev-vdW-DF2": -0.92, "optB88-vdW": -0.88, "spread": "0.09 eV (9%)"}, "reaction_energy_eV": {"r²SCAN+rVV10": -1.63, "rev-vdW-DF2": -1.55, "optB88-vdW": -1.56, "spread": "0.08 eV (5%)"}, "vibrations": "calculated", "log10_prefactor_per_second_at_400_C": 13.3, "notes_on_the_results": {"doubts": ["By r²SCAN+rVV10 at 400 °C its H could return within a second, so its rate holds only if that H is carried off."]}}, "log10_rate_of_the_fastest_reaction_per_site_per_second": {"r²SCAN+rVV10": [5.4, 5.4, 5.3], "rev-vdW-DF2": [5.4, 5.4, 5.3], "optB88-vdW": [5.4, 5.4, 5.3], "spread": [0.0, 0.0, 0.0]}}, "SiO₂": {"cell": "1.45 nm², 101 atoms before the gas, 1×1 k-points and 540 eV", "whole_molecule": {"held_by": "1 hydrogen bond between its N and the face's H", "shortest_distances_Å": {"its N to the face's H": 1.55}, "bader_charge_of_the_bound_molecule_e": 0.1, "binding_energy_eV": {"r²SCAN+rVV10": -1.17, "rev-vdW-DF2": -1.15, "optB88-vdW": -1.32, "HSE06-D3(BJ)": -1.28, "ωB97M-V": -1.12, "spread": "0.20 eV (17%)"}, "vibrations": "calculated", "desorption": {"log10_prefactor_per_second_at_400_C": 16.5, "log10_rate_constant_per_second": {"r²SCAN+rVV10": [6.3, 8.6, 10.0], "rev-vdW-DF2": [6.5, 8.8, 10.2], "optB88-vdW": [4.9, 7.5, 9.1], "HSE06-D3(BJ)": [5.3, 7.8, 9.4], "ωB97M-V": [6.7, 9.0, 10.3], "spread": [1.8, 1.5, 1.2]}}}, "reactions": "None was found, of the sorts that are searched."}}, "inhibitor_layers": {"TiSi₂(001)": {"form": "a layer of C₅H₄N and H from pyridine, held by C–Si and N–Ti bonds (pyridine → C₅H₄N* + H*)", "molecules_in_the_cell": 6, "molecules_per_nm2": 3.8, "height_Å": 5.2, "bonds_to_the_face": {"C–Si": {"for_each_molecule": 1.0, "mean_Å": 1.9}, "N–Ti": {"for_each_molecule": 1.0, "mean_Å": 2.18}}, "share_of_the_face_hidden_from_above": 0.89, "widest_opening_from_above_Å": 1.7, "widest_opening_with_one_missing_Å": 2.8, "energy_of_adding_the_first_eV": {"r²SCAN+rVV10": -1.58, "rev-vdW-DF2": -1.39, "optB88-vdW": -1.5, "spread": "0.19 eV (12%)"}, "loss_by_H₂": {"equation": "C₅H₄N* + H₂ → pyridine + H*", "doubts": ["Some of these results are doubtful; see the notes after them."], "top_eV": {"r²SCAN+rVV10": 1.19, "rev-vdW-DF2": 1.19, "optB88-vdW": 1.24, "spread": "0.05 eV (4%)"}, "reaction_energy_with_the_by_product_in_the_gas_eV": {"r²SCAN+rVV10": 1.83, "rev-vdW-DF2": 1.77, "optB88-vdW": 1.94, "spread": "0.17 eV (9%)"}, "the_same_with_the_product_settled_to_a_lower_form_which_the_rates_do_not_use_eV": {"r²SCAN+rVV10": 1.34, "rev-vdW-DF2": 1.32, "optB88-vdW": 1.49, "spread": "0.17 eV (13%)"}, "vibrations": "calculated", "notes_on_the_results": {"doubts": ["A stretch of its way has no located saddle, and a higher one may lie there.", "The layer is crowded, in that its weakest molecule gains 0.8 eV less than a lone one in r²SCAN+rVV10. Any one molecule's loss can relieve that, so a fast loss may only thin the layer."]}}}, "SiO₂": {"form": "a layer of whole pyridine molecules (pyridine → pyridine*)", "doubts": ["Some of these results are doubtful; see the notes after them."], "molecules_in_the_cell": 3, "molecules_per_nm2": 2.1, "height_Å": 2.8, "hydrogen_bonds": {"the face's O–H to its N": {"for_each_molecule": 1.0, "mean_Å": 1.63}}, "share_of_the_face_hidden_from_above": 0.55, "widest_opening_from_above_Å": 5.6, "widest_opening_with_one_missing_Å": 5.7, "face's_protons_left_in_the_cell": {"O–H": 6}, "energy_of_adding_the_first_eV": {"r²SCAN+rVV10": -1.17, "rev-vdW-DF2": -1.15, "optB88-vdW": -1.32, "HSE06-D3(BJ)": -1.28, "ωB97M-V": -1.12, "spread": "0.20 eV (17%)"}, "notes_on_the_results": {"doubts": ["By r²SCAN+rVV10 this form wouldn't be taken up in 100 s at 100 Pa and then stay for a second, between 100 and 300 °C, so the layer may not form.", "The layer that we call full hides 55% of the face, not counting the face's own groups, and has an opening 5.6 Å wide. One more molecule can be added, and only our criterion on its energy stops the layer there."]}}}, "precursor_on_a_full_layer": {"TiSi₂(001)": {"cell": "1.57 nm², with 162 atoms in the slab and its layer, 2×2 k-points and a cutoff of 510 eV", "whole_molecule": {"held_by": "bonding of its Cl to the face's Ti", "shortest_distances_Å": {"its Cl to the face's Ti": 2.64}, "height_of_its_Mo_above_the_undisturbed_layer's_highest_heavy_atom_Å": 0.0, "bader_charge_of_the_bound_molecule_e": -1.43, "binding_energy_eV": {"r²SCAN+rVV10": -2.89, "rev-vdW-DF2": -2.24, "optB88-vdW": -2.57, "spread": "0.65 eV (22%)"}, "vibrations": "estimated", "desorption": {"log10_prefactor_per_second_at_400_C": 19.4, "log10_rate_constant_per_second": {"r²SCAN+rVV10": [-7.7, -1.6, 2.2], "rev-vdW-DF2": [-1.4, 3.3, 6.2], "optB88-vdW": [-4.6, 0.8, 4.1], "spread": [6.3, 4.9, 4.0]}}}, "reactions": "The products of scission of its Mo–Cl bond didn't keep their bonds as DFT relaxed them. The products of an attack at the N that anchors the inhibitor, with a ligand going to the face's Ti didn't keep their bonds as DFT relaxed them."}, "SiO₂": "It wasn't calculated, since this layer isn't shown to stay at any of these temperatures, by any of the methods."}, "precursor_on_a_layer_with_one_molecule_missing": {"TiSi₂(001)": {"cell": "1.57 nm², with 151 atoms in the slab and its layer, 2×2 k-points and a cutoff of 510 eV", "doubts": ["Some of these results are doubtful; see the notes after them."], "not_searched": ["No further reaction was searched, since in the learned potential the precursor reacts freely with the face itself."], "whole_molecule": {"held_by": "bonding of its Cl to the face's Ti, bonding of its Mo to the face's Si and bonding of its Mo to an inhibitor's H", "shortest_distances_Å": {"its Cl to the face's Ti": 2.36, "its Mo to the face's Si": 2.57}, "height_of_its_Mo_above_the_undisturbed_layer's_highest_heavy_atom_Å": -2.1, "bader_charge_of_the_bound_molecule_e": -1.6, "binding_energy_eV": {"r²SCAN+rVV10": -4.21, "rev-vdW-DF2": -4.05, "optB88-vdW": -4.12, "spread": "0.16 eV (4%)"}, "vibrations": "estimated", "desorption": {"log10_prefactor_per_second_at_400_C": 19.4, "log10_rate_constant_per_second": {"r²SCAN+rVV10": [-19.1, -10.5, -5.1], "rev-vdW-DF2": [-17.6, -9.3, -4.1], "optB88-vdW": [-18.3, -9.9, -4.5], "spread": [1.5, 1.2, 1.0]}}}, "fastest_reaction_by_r²SCAN+rVV10_at_400_C": {"equation": "MoCl₅ → MoCl₄* + Cl*", "doubts": ["Some of these results are doubtful; see the notes after them."], "sort": "scission of its Mo–Cl bond", "lengths_at_its_top_Å": {"Mo–Cl, parting": 3.08}, "barrier_eV": {"r²SCAN+rVV10": 0.23, "rev-vdW-DF2": 0.28, "optB88-vdW": 0.25, "spread": "0.05 eV (22%)"}, "top_eV": {"r²SCAN+rVV10": -3.98, "rev-vdW-DF2": -3.77, "optB88-vdW": -3.87, "spread": "0.21 eV (5%)"}, "reaction_energy_eV": {"r²SCAN+rVV10": -5.52, "rev-vdW-DF2": -5.28, "optB88-vdW": -5.34, "spread": "0.24 eV (4%)"}, "vibrations": "from the clean face and estimated", "log10_prefactor_per_second_at_400_C": 13.2, "notes_on_the_results": {"doubts": ["The search moved inhibitors by up to 1.6 Å across the face, and the energies include that. No barrier to those moves was calculated, so the layer may block more than this shows.", "Other bonds changed too, or an inhibitor was pushed up, and the energies include that."]}}, "log10_rate_of_the_fastest_reaction_per_site_per_second": {"r²SCAN+rVV10": [4.1, 4.1, 4.0], "rev-vdW-DF2": [4.1, 4.1, 4.0], "optB88-vdW": [4.1, 4.1, 4.0], "spread": [0.0, 0.0, 0.0]}, "notes_on_the_results": {"doubts": ["Other bonds changed too, or an inhibitor was pushed up, and the energies include that."]}}, "SiO₂": "It wasn't calculated, since this layer isn't shown to stay at any of these temperatures, by any of the methods."}, "comparison": {"about": "These are calculated steps on ideal slabs, and no forecast of whether or where a film grows, even where the methods agree. A rule that we built on such steps called 22 of 50 published cases of selective deposition rightly (44%), where always saying “no selectivity” gets 25. What follows comes from the same states as the rates above. The precursor's uptake is how often an empty site gains it for at least a second. Where the bound molecule stays that long, every collision is assumed to count, less any that a calculated saddle before that state turns back. Otherwise it's the collisions times the chance of its likeliest reaction that leaves its central atom there. It has a range where a product can fall back or carry that atom off, or where the whole molecule, if it ignored its neighbours, would fill most sites but leaves within a second, as the further step that uses that state up takes a second or no time. Where r²SCAN+rVV10 has a by-product leave within that second, its calculated exit is the further step, and gives no range. By our own criterion the inhibitor stays where a lone molecule takes the layer's form within 100 s at 100 Pa, and then can't return to the gas within a second. A form that loses an H to a metal, or an acidic one to a bare metallic nitride's N or a metal's adsorbed O (whose hop to the metal is assumed), stays instead unless it's over 0.2 eV uphill in free energy, with that H adsorbed or gone as H₂ at 0.1 Pa, and always where we lack the H's energy. The layer is then taken to be complete, unless heat removes one of its molecules, or takes one over the top of a scission on a metal (other than a β hydrogen's), within a second, which may only thin it, and the precursor then has no rate. Nor has it where a form that wouldn't last crosses such a top, or loses one of two fragments other than H, sooner than it returns to the gas. Otherwise, where no form stays the surface is taken to be clean, though a few molecules may still break there, and where only another form does, whose layer wasn't calculated, the precursor has no rate. A layer is full by our own cut-off on what a further molecule gains, and a missing molecule's site is as it was before the inhibitor came. Further bonds, cross-links and reactions of a molecule's leftover ligands are left out, and only a few sorts of loss were searched. A form that has given off a by-product is assumed not to return, though on a hydroxylated oxide it might, by taking a neighbouring OH's proton.", "the_inhibitor's_fate": {"TiSi₂(001)": {"note": "These leave out its decomposition, which has no calculated rate.", "r²SCAN+rVV10": ["stays but may not fill its layer", "stays but may not fill its layer", "stays but may not fill its layer"], "rev-vdW-DF2": ["stays but may not fill its layer", "stays but may not fill its layer", "stays but may not fill its layer"], "optB88-vdW": ["stays but may not fill its layer", "stays but may not fill its layer", "stays but may not fill its layer"]}, "SiO₂": {"r²SCAN+rVV10": ["doesn't stay", "doesn't stay", "doesn't stay"], "rev-vdW-DF2": ["doesn't stay", "doesn't stay", "doesn't stay"], "optB88-vdW": ["doesn't stay", "doesn't stay", "doesn't stay"], "HSE06-D3(BJ)": ["doesn't stay", "doesn't stay", "doesn't stay"], "ωB97M-V": ["doesn't stay", "doesn't stay", "doesn't stay"]}}, "log10_of_the_precursor's_uptake_on_TiSi₂(001)_over_that_on_SiO₂": {"without the inhibitor": {"r²SCAN+rVV10": [1.0, 1.8, 2.2], "rev-vdW-DF2": [2.0, 2.5, 2.8], "optB88-vdW": [0.0, 0.4, 1.0], "spread": [2.0, 2.1, 1.8]}}, "at_400_C": {"the inhibitor": "By r²SCAN+rVV10, on TiSi₂(001) the inhibitor stays but may not fill its layer, and on SiO₂ it doesn't stay. On TiSi₂(001) the layer's form lasts only if the H that it loses is carried off. On TiSi₂(001) the full layer's free energy is about 1.6 eV a cell above that of 2 of its 6 molecules, so it may not fill. On TiSi₂(001) no rate is given for the layer's loss by heat.", "without the inhibitor": "By r²SCAN+rVV10, on TiSi₂(001) the precursor binds by 7.5 eV and stays, and is assumed to be taken up at every collision, which is an upper limit, as any barrier on its way in is left out. On SiO₂ the precursor is taken up by reacting (O–H* + MoCl₅ → O–MoCl₄* + HCl), at about 10^2 s⁻¹. On SiO₂ that reaction may have an easier way than the one that is given, so the rate may be too low. Its calculated uptake is at least tenfold faster on TiSi₂(001) by r²SCAN+rVV10 and rev-vdW-DF2, but within tenfold on the two by optB88-vdW. It's over 1 s⁻¹ on both by all 3 methods."}}, "run_times": {"about": "Measured hours of all the calculations that this pair draws on, most of which other records share. A card is a GPU.", "programs": ["dft", "dft", "PET-MAD-S 1.6.0", "simple-dftd3 1.7"], "r²SCAN+rVV10": {"core_hours": 1032.34}, "rev-vdW-DF2": {"core_hours": 74.29}, "optB88-vdW": {"core_hours": 71.86}, "HSE06-D3(BJ)": {"core_hours": 1.48, "card_hours": 0.09}, "ωB97M-V": {"core_hours": 0.21, "card_hours": 0.07}, "searches, and other runs": {"core_hours": 283.41, "card_hours": 0.14}}}